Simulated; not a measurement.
{"kind": "a ferroelectric domain wall in a random alloy", "material": "Al₀.₀₈₃Ga₀.₉₁₇N", "phase": "wurtzite (P6₃mc), whose non-polar parent has flat hexagonal layers. That phase is assumed, and needn't be the stable one, nor switch in practice", "condition": "on its own relaxed lattice", "wall": "180° wall on (10-10), the zigzag inversion boundary IDB*", "method": "Plane-wave PAW DFT at 0 K, with no applied field and no zero-point energy, in the DFT code, whose builds are named with the runs below. The main method is r²SCAN+rVV10, on whose forces the structures were relaxed. The periodic cell has 216 sites and two walls, and is 25 Å long. It holds one random arrangement (number 3), with the guests spread evenly over the planes, and its lattice is the single domain's, relaxed in the host's shape. The wall's energy is the mean of four walls, from two cells in which the domains have changed places, so that the alloy's local preference for either domain cancels. One wall was then put at four places, 2.7 Å apart, which climbing elastic bands join, with the wall held flat, so that all the rows of atoms in one plane reverse together. A wall that moves row by row meets lower barriers. The learned potential PET-MAD proposed starts and steps. It relaxed 6 shaken copies of each single domain, 11 of each place of the wall and several starting paths for each band, and DFT tried the lowest. A copy of a single domain in which a row had reversed wasn't counted, though in a rich alloy one can be lower. The values in r²SCAN, PBEsol, LDA and HSE06 are single points on the main method's structures, stretched as each one's lattice of the pure host is, which tend to agree better than separate relaxations would. In a rich alloy the pure host's stretch leaves the other methods under stress. The DFT code's energies are on a shifted 2×2×1 k-mesh, at a cutoff of 540 eV (510 in HSE06). Its search for lower electronic states was on for each of those points, which were closed shells, without spin.", "numerical_checks": "One arrangement in a small cell is only a sample. Along one series of AlScN the wall's energy strayed from a smooth trend by up to about 20%. Barriers hold only for the cell that is named, since in AlN eight lone defects' effects on one changed by 100% of their mean size, on average, in a cell of twice the area.", "series": ["The 180° wall on (10-10), the zigzag inversion boundary IDB*, in AlN alloyed with Ga, in arrangement 3, changing the share of its Al that is replaced", "The 180° wall on (10-10), the zigzag inversion boundary IDB*, in AlN with about 92% of its Al replaced, in arrangement 3, changing the guests"], "lab_check": "No measured barrier or binding energy was found, nor any directly measured wall energy, so those are unchecked. The main method met five of six marks on walls' structure and gap, which were set beforehand. At GaN's (10-10) wall one domain's Ga layers lie 7.5 pm along c from the other's N layers, against a measured 8 ± 1 (7% less), and the wall expands by 4.7 pm, against 0 ± 4, which is the miss (1.7% of the planes' spacing; Labat et al., doi:10.1021/acsnano.5b03857). That plane is lower than (11-20), as is seen. The gap there is unchanged within 0.4%, where luminescence suggests a fall of 0.55% (arXiv:1607.04036). That met its mark only barely, so small changes of a gap shouldn't be trusted. In GaN with 31% Sc, the steps between facing columns are 2% larger for the metals, and 15% smaller for N, than those imaged in a film that its authors modelled at that share (arXiv:2312.08645).", "wall_energy_mJ_per_m2": {"r²SCAN+rVV10": 341, "r²SCAN": 324, "PBEsol": 318, "LDA": 341, "HSE06": 317}, "mean_barrier_of_the_three_steps_in_both_directions_mJ_per_m2": {"r²SCAN+rVV10": 566, "r²SCAN": 564, "PBEsol": 532, "LDA": 561, "HSE06": 568}, "agreement": "The methods agree on the sign of the wall's energy, and span 7% of the largest value. The methods agree on the sign of the mean barrier to one step of the wall, and span 6% of the largest value.", "frame": "The wall lies in the xy plane, with the domain A above it and B below, and a step moves it upwards, so that B grows. From the non-polar parent, A's cations are shifted against its anions towards +x, and B's towards −x, and at a 90° wall both towards +z as well. A row is a line of atoms along x.", "steps": [{"band": 1, "cations_in_the_rows_that_reverse": {"Ga": 11, "Al": 1}, "barrier_upwards_and_downwards_eV": {"r²SCAN+rVV10": [3.5, 3.457], "r²SCAN": [3.494, 3.453], "PBEsol": [3.305, 3.266], "LDA": [3.424, 3.394], "HSE06": [3.507, 3.475]}}, {"band": 2, "cations_in_the_rows_that_reverse": {"Ga": 11, "Al": 1}, "barrier_upwards_and_downwards_eV": {"r²SCAN+rVV10": [3.417, 3.445], "r²SCAN": [3.413, 3.44], "PBEsol": [3.228, 3.254], "LDA": [3.356, 3.377], "HSE06": [3.438, 3.461]}}, {"band": 3, "cations_in_the_rows_that_reverse": {"Ga": 11, "Al": 1}, "barrier_upwards_and_downwards_eV": {"r²SCAN+rVV10": [3.488, 3.489], "r²SCAN": [3.482, 3.484], "PBEsol": [3.296, 3.297], "LDA": [3.421, 3.422], "HSE06": [3.5, 3.501]}}], "in_r²SCAN+rVV10": {"lattice_Å": {"a": 3.17, "c": 5.16}, "shift_between_the_domains_as_a_share_of_the_pure_host's": 1.079, "wall's_area_in_the_cell_Å2": 98.2, "pure_host's_wall_energy_mJ_per_m2": 257, "bonds_and_charges": {"about": "An ion's neighbours are the counter-ions within 1.27 times the mean of its three shortest bonds.", "in_a_single_domain": {"Ga": {"ions_by_number_of_neighbours": {"4": 99}, "shortest_mean_longest_bond_Å": [1.937, 1.944, 1.961], "least_and_most_Bader_charge": [1.66, 1.67]}, "N": {"least_and_most_Bader_charge": [-2.07, -1.67]}, "Al": {"ions_by_number_of_neighbours": {"4": 9}, "shortest_mean_longest_bond_Å": [1.888, 1.893, 1.902], "least_and_most_Bader_charge": [2.5, 2.5]}}, "within_2.9_Å_of_the_walls": {"Ga": {"ions_by_number_of_neighbours": {"4": 44}, "shortest_mean_longest_bond_Å": [1.916, 1.938, 1.991], "least_and_most_Bader_charge": [1.66, 1.69]}, "N": {"least_and_most_Bader_charge": [-2.08, -1.67]}, "Al": {"ions_by_number_of_neighbours": {"4": 4}, "shortest_mean_longest_bond_Å": [1.876, 1.89, 1.917], "least_and_most_Bader_charge": [2.5, 2.5]}}}}, "gap_on_the_k-mesh,_which_misses_Γ,_in_a_single_domain_and_with_the_walls_eV": {"r²SCAN+rVV10": [3.4, 3.44], "HSE06": [4.27, 4.31]}, "structure_in_r²SCAN+rVV10": {"about": "The atoms within 2.9 Å of the plane where the domains were joined, in Å.", "cell": [[10.32, 0.0, 0.0], [0.0, 9.511, 0.0], [-0.003, 1.585, 24.801]], "atoms": ["Ga -0.360 6.331 -1.847", "N 2.833 6.298 -1.833", "Ga -0.374 0.000 -1.838", "N 2.854 -0.001 -1.857", "Ga -0.364 3.175 -1.847", "N 2.833 3.208 -1.836", "Ga 4.778 6.333 -1.833", "N 8.021 6.336 -1.853", "Ga 4.791 0.006 -1.831", "N 8.005 0.003 -1.848", "Ga 4.778 3.166 -1.827", "N 8.015 3.166 -1.847", "Ga 2.237 7.917 -0.975", "N 0.258 7.922 -0.966", "Ga 2.234 1.591 -0.977", "N 0.256 1.586 -0.967", "Al 2.218 4.752 -0.964", "N 0.308 4.752 -0.978", "Ga 7.388 7.920 -0.968", "N 5.407 7.923 -0.953", "Ga 7.376 1.586 -0.957", "N 5.386 1.585 -0.905", "Ga 7.389 4.754 -0.967", "N 5.416 4.752 -0.953", "Ga 0.334 7.929 0.975", "N 2.317 7.931 0.966", "Ga 0.334 1.581 0.974", "N 2.310 1.581 0.962", "Ga 0.347 4.751 0.965", "N 2.336 4.750 0.919", "Ga 5.490 7.938 0.992", "N 7.467 7.924 0.970", "Al 5.508 1.580 0.981", "N 7.418 1.584 0.987", "Ga 5.492 4.744 0.987", "N 7.471 4.753 0.970", "Ga 2.956 9.515 1.843", "N -0.303 9.512 1.862", "Ga 2.947 3.169 1.833", "N -0.288 3.170 1.855", "Ga 2.933 6.333 1.836", "N -0.281 6.335 1.855", "Ga 8.076 9.513 1.858", "N 4.908 9.553 1.891", "Ga 8.090 3.166 1.848", "N 4.890 3.126 1.846", "Ga 8.098 6.338 1.845", "N 4.871 6.338 1.864"]}, "run_times": ["r²SCAN+rVV10 relaxation of the unit cell, with starts or steps proposed by the learned potential PET-MAD, and its Berry phases (4 atoms): 26 s on 8 vCPUs (AMD EPYC).", "r²SCAN+rVV10 relaxations and elastic bands of a clean wall in the DFT code, with starts or steps proposed by the learned potential PET-MAD (36 atoms): 259 s on 8 vCPUs (AMD EPYC).", "r²SCAN+rVV10 single points, with a search for lower electronic states (36 atoms): 39 s on 8 vCPUs (AMD EPYC).", "r²SCAN+rVV10 relaxations of the alloy's two single domains, in the DFT code, with starts or steps proposed by the learned potential PET-MAD (216 atoms): 482 s on 16 vCPUs (AMD EPYC).", "r²SCAN+rVV10 relaxations of the alloy with the wall at one place, in the DFT code, with starts or steps proposed by the learned potential PET-MAD, 5 runs (216 atoms): 262 to 375 s each on 16 vCPUs (AMD EPYC).", "r²SCAN+rVV10 elastic bands of one step of the wall, in the DFT code, with starts or steps proposed by the learned potential PET-MAD, 3 runs (216 atoms): 897 to 1,833 s each on 16 vCPUs (AMD EPYC).", "r²SCAN+rVV10 single points, with a search for lower electronic states (216 atoms): 564 s on 16 vCPUs (AMD EPYC).", "r²SCAN relaxation of the unit cell, with starts or steps proposed by the learned potential PET-MAD, and its Berry phases (4 atoms): 22 s on 8 vCPUs (AMD EPYC).", "r²SCAN single points, with a search for lower electronic states (216 atoms): 537 s on 16 vCPUs (AMD EPYC).", "PBEsol relaxation of the unit cell, with starts or steps proposed by the learned potential PET-MAD, and its Berry phases (4 atoms): 20 s on 8 vCPUs (AMD EPYC).", "PBEsol single points, with a search for lower electronic states (216 atoms): 385 s on 16 vCPUs (AMD EPYC).", "LDA relaxation of the unit cell, with starts or steps proposed by the learned potential PET-MAD, and its Berry phases (4 atoms): 17 s on 8 vCPUs (AMD EPYC).", "LDA single points, with a search for lower electronic states (216 atoms): 362 s on 16 vCPUs (AMD EPYC).", "HSE06 relaxation of the unit cell, with starts or steps proposed by the learned potential PET-MAD (4 atoms): 19 s on 8 vCPUs (AMD EPYC).", "HSE06 single points, with a search for lower electronic states (216 atoms): 201 s on one H200."]}